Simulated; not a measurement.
{"formula": "Cs2HfBi2", "space_group": "Ibam", "property": "spin–orbit splittings at the band edges", "method": {"name": "r²SCAN with spin–orbit coupling", "program": "dft", "known_error": "In our tests on 11 semiconductors with no atom heavier than tellurium, r²SCAN's split-off energies were typically 5% under the measured ones (in Carrier and Wei, arXiv:cond-mat/0403409), while its gaps are usually too narrow, and its spin splittings have had only one test against measurement (Sakano et al., arXiv:1205.3005)."}, "notes": ["The bands, and so the gap, were made self-consistent with spin–orbit coupling, with no atom moved.", "The crystal has an inversion, which with time reversal keeps every level twofold, so no band's spins are split.", "Coordinates of k are in the reciprocal axes of the conventional cell.", "The remaining notes are on the crystal's structure and ground state.", "The ground state's two gaps alone don't show whether spin–orbit coupling has inverted the bands.", "Without spin–orbit coupling, the gap in r²SCAN+rVV10 of a compound of Pb, Bi or Po can be far wider than the real one, as it is in PbTe and Bi₂Te₃."], "caution": "Some of these results are doubtful; see the notes after them.", "values": {"r²SCAN_gap_without_the_coupling_eV": 0.42, "r²SCAN_gap_with_the_coupling_eV": 0.32, "valence_top_at": "zone-boundary point k = (0, 1, 0)", "conduction_bottom_at": "near k = (0.53, 0.03, 0)", "valence_spin_splitting_meV": 0, "valence_spin_splitting_coefficient_α_eV_Å": 0, "conduction_spin_splitting_meV": 0, "conduction_spin_splitting_coefficient_α_eV_Å": 0}, "structure": {"cell": {"a": 8.337, "b": 15.682, "c": 7.301}, "sites": [["Cs", "8j", 0.1512, 0.3497, 0], ["Hf", "4a", 0, 0, 0.25], ["Bi", "8j", 0.1838, 0.1018, 0]], "relaxed_in": "r²SCAN+rVV10", "starting_structure": "a guess, made by putting other elements into another crystal's structure, and relaxing or resizing it with learned potentials"}, "ground_state": {"method": "r²SCAN+rVV10", "program": "dft", "energy_above_hull_meV_per_atom": 0, "magnetic_order": "none"}, "notes_on_the_results": {"notes": ["In so narrow a gap the coupling may have inverted the bands, which this calculation doesn't check.", "Without the coupling, the valence edge at the zone-boundary point k = (0, 1, 0) has three levels within 965 meV. With it, the second pair of levels there lies 684 meV lower than the first, and the third 1.31 eV lower. The closest fit to one threefold level has a split-off energy of 733 meV. That doesn't count as a value, since levels so far apart may be unrelated, and fit by chance.", "Without the coupling, the conduction edge isn't a threefold level that lies clear of the other bands, so it gets no split-off energy."]}, "run_times": {"this_property": ["r²SCAN single point, 2 runs (10 atoms): 15 s (24 k-points) and 25 s (75 k-points) on 4 vCPUs (Intel Xeon).", "r²SCAN single point with band energies (10 atoms, 48 k-points, bands at 63 k-points): 18 s on 16 vCPUs (Intel Xeon).", "r²SCAN single point with band energies (10 atoms, 48 k-points, bands at 18 k-points): 34 s on 4 vCPUs (Intel Xeon).", "r²SCAN+SOC single point with band energies (10 atoms, 32 k-points, with a search for the band edges over many further k-points): 45 s on 16 vCPUs (Intel Xeon).", "Together these used 22 vCPU-minutes."]}}